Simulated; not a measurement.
{"material": "Hf0.5Zr0.5O2 with Si on 6.25% of the cation sites, as a (111) film at -3% biaxial strain", "series": ["Hf0.5Zr0.5O2 with 2 Si on cation sites, in a cell of 32 formula units, as a (111) film: the strain changes", "Fluorite oxides with 2 Si on cation sites, in a cell of 32 formula units, as a (111) film at -3% strain: the host changes", "Hf0.5Zr0.5O2 with 2 X on cation sites, in a cell of 32 formula units, as a (111) film at -3% strain: the element X changes"], "method": "Plane-wave PAW DFT in our DFT code, with static nuclei, in a neutral periodic cell of 32 formula units, Hf15Zr15Si2O64. Structures were searched with the learned potential PET-MAD, which also proposed the steps, and relaxed on r²SCAN+rVV10's forces at the k-point (¼, ¼, ¼). Values in r²SCAN, PBEsol and LDA are each relaxed again in that functional, on its own lattice, and HSE06's are single points on the r²SCAN+rVV10 structures. Energies, gaps and charges are taken on four k-points that include Γ, after a search for lower electronic states, which also tries spin in the main method, and in the others if the gap is narrow. A gap is between the last filled and the first empty level there, a defect's included. The smooth cutoff is centred at 570 eV, or 510 eV in HSE06. The film is a bulk cell with no surfaces, whose plane is held at this strain from the same composition's stress-free polar phase (positive is tensile). It can stretch and shear out of that plane. The polar phase's long axis is a, its polar and spacer layers alternate along b, and its polar axis is c. Space groups are those of the pure oxides. Each phase was tested for a plateau by relaxing its atoms further, towards 0.001 eV/Å, and then its cell if they moved, and any fall of over 0.5 meV per formula unit was kept. The cations are in one fixed quasi-random arrangement. Coordinations are Hoppe's effective ones, with their weighted bond lengths. The search for the tetragonal phase leans against forms in which Hf and Zr lose their eighth bond, and of two searches for a sevenfold phase, one that keeps it whole is preferred to one that half collapses. Each rival phase is clamped to the same plane, in the lowest of the orientations that fit it best. The polar phase has the film's named orientation, and is listed again in its own lowest one, which is the fair match for its rivals. Lattices are in the first one's axes. The orientations that are tried follow the pure phase's shape and symmetry, so with dopants or vacancies an untried one can lie lower. The other methods keep the main one's orientations, which needn't be their lowest, as the functionals differ in how far they favour a denser one. A phase that wasn't found may last in an orientation that fits less well. Two cells' levels are lined up by the mean electrostatic potential at their O atoms. There is no vibrational, surface or interface energy.", "known_errors": ["The checks against measurements give mean differences, for r²SCAN+rVV10 unless another method is named. Our marks were set beforehand. A value's is in brackets, and changes between compositions or stresses have to be within 50% of their size, with 80% going the right way.", "The polar phase's lattice constants, against measured ones of HfO2 with Ce, Y or Zr and of ZrO2: 0.6% off on 16 values (mark 1%). This met our marks.", "The HSE06 gap, against a film of Hf0.5Zr0.5O2: 6% too high on 1 value (mark 10%). This met our marks.", "The tetragonal phase's energy over the monoclinic's at 0 K, against the heats of that change in hot HfO2 and ZrO2: 28% too high on 2 values (mark 30%); the change is 98% off. This missed our marks.", "Whether the dopants with which one lab found a high remanent polarisation (Y, La, Sr, Ba, Nd, Sm and Er) favour polar over monoclinic HfO2, at 6.25%, more than those with a low one (Al, Ga, In, Mg, Co and Ni): 42 of 42 pairs go the right way. This met our marks. The order within either group wasn't tested.", "Which way HfO2's phases move with more Y, Sr, Ba, Mg or Ce, against experiment: 5 of 6 go the right way. This met our marks. The wrong one is Mg's.", "Other dopants weren't checked, nor the effects of vacancies or strain.", "VASP's r²SCAN+rVV10 differs by 6% on 23 energies (of 36 meV per formula unit on average).", "In undoped crystals, on 33 energies (of 47 meV per formula unit on average), the differences from the RPA are 6% for r²SCAN+rVV10, 33% for r²SCAN, 13% for PBEsol, 35% for LDA and 50% for HSE06.", "A doped cell's stress-free phases are searched twice, the second time harder. So a lower form may remain.", "Another quasi-random arrangement of the dopants changed 84 energies between phases by 24% on average, and 28 meV per formula unit at most."], "doubts": ["Some of these results are doubtful; see the notes after them."], "energy_over_the_monoclinic_phase_meV_per_formula_unit": {"antipolar orthorhombic (Pbca)": {"r²SCAN+rVV10": 46.7, "r²SCAN": 66.6, "PBEsol": 50.9, "HSE06": 83.2, "methods_agree_on_the_sign": "yes among these, but there is no value in LDA"}, "tetragonal (P4₂/nmc)": {"r²SCAN+rVV10": -45.6, "r²SCAN": -32.1, "PBEsol": -35.7, "HSE06": -29.5, "methods_agree_on_the_sign": "yes among these, but there is no value in LDA"}}, "lowest_of_these": {"r²SCAN+rVV10": "tetragonal", "r²SCAN": "tetragonal", "PBEsol": "tetragonal", "HSE06": "tetragonal"}, "phases": {"polar orthorhombic (Pca2₁)": {"search": "PET-MAD relaxed 1 start, of which 0 kept this phase, and r²SCAN+rVV10 refined 1.", "not_found": "In r²SCAN+rVV10 it relaxed to a structure nearer to the tetragonal phase. It ended 0.30 Å rms from the pure tetragonal phase, with 0 atoms over 0.7 Å from its sites, and 16% of the way to the polar phase. That end lies at -27.9 meV per formula unit from the monoclinic phase."}, "monoclinic (P2₁/c)": {"search": "PET-MAD relaxed 18 starts, of which 17 kept this phase, and r²SCAN+rVV10 refined 1.", "r²SCAN+rVV10": {"a_b_c_A": [5.006, 5.128, 5.336], "angles_deg": [82.5, 86.5, 88.6], "volume_per_cation_site_A3": 33.89, "by_element": {"Si": {"coordination": 4.9, "bond_A": 1.736, "bader_charge_e": 3.31}, "Hf": {"coordination": 6.3, "bond_A": 2.105, "bader_charge_e": 2.72}, "Zr": {"coordination": 6.3, "bond_A": 2.116, "bader_charge_e": 2.69}, "O": {"coordination": 3.0, "bond_A": 2.068, "bader_charge_e": -1.37}}, "mean_stress_in_the_plane_GPa": -4.1}, "r²SCAN": {"a_b_c_A": [5.019, 5.144, 5.361], "angles_deg": [82.4, 86.6, 88.7]}, "PBEsol": {"a_b_c_A": [5.003, 5.125, 5.334], "angles_deg": [82.5, 86.4, 88.5]}, "gap_eV": {"r²SCAN+rVV10": 4.57, "r²SCAN": 4.54, "PBEsol": 4.04, "HSE06": 5.72}}, "antipolar orthorhombic (Pbca)": {"search": "PET-MAD relaxed 26 starts, of which 26 kept this phase, and r²SCAN+rVV10 refined 4.", "r²SCAN+rVV10": {"a_b_c_A": [5.163, 5.01, 4.955], "angles_deg": [87.7, 89.0, 88.2], "volume_per_cation_site_A3": 32.0, "by_element": {"Si": {"coordination": 5.1, "bond_A": 1.792, "bader_charge_e": 3.28}, "Hf": {"coordination": 6.7, "bond_A": 2.114, "bader_charge_e": 2.72}, "Zr": {"coordination": 6.7, "bond_A": 2.125, "bader_charge_e": 2.69}, "O": {"coordination": 3.2, "bond_A": 2.081, "bader_charge_e": -1.37}}, "mean_stress_in_the_plane_GPa": -9.4}, "r²SCAN": {"a_b_c_A": [5.187, 5.034, 4.975], "angles_deg": [87.5, 88.9, 88.1]}, "PBEsol": {"a_b_c_A": [5.157, 5.003, 4.949], "angles_deg": [87.7, 88.9, 88.1]}, "LDA": {"a_b_c_A": [5.123, 4.951, 4.902], "angles_deg": [87.9, 88.7, 88.1]}, "gap_eV": {"r²SCAN+rVV10": 4.17, "r²SCAN": 4.19, "PBEsol": 3.61, "LDA": 3.54, "HSE06": 5.32}}, "tetragonal (P4₂/nmc)": {"search": "PET-MAD relaxed 19 starts, of which 19 kept this phase, and r²SCAN+rVV10 refined 3.", "r²SCAN+rVV10": {"a_b_c_A": [5.093, 5.042, 5.221], "angles_deg": [84.5, 86.9, 88.6], "volume_per_cation_site_A3": 33.31, "by_element": {"Si": {"coordination": 4.0, "bond_A": 1.667, "bader_charge_e": 3.31}, "Hf": {"coordination": 6.3, "bond_A": 2.111, "bader_charge_e": 2.73}, "Zr": {"coordination": 6.7, "bond_A": 2.14, "bader_charge_e": 2.69}, "O": {"coordination": 3.0, "bond_A": 2.068, "bader_charge_e": -1.37}}, "mean_stress_in_the_plane_GPa": -2.0, "rms_shift_from_the_pure_phase_A": 0.31, "share_of_Hf_and_Zr_with_eight_bonds_of_those_that_vacancies_allow": 0.23}, "r²SCAN": {"a_b_c_A": [5.111, 5.056, 5.249], "angles_deg": [84.4, 86.8, 88.7]}, "PBEsol": {"a_b_c_A": [5.091, 5.04, 5.221], "angles_deg": [84.4, 86.7, 88.5]}, "LDA": {"a_b_c_A": [5.042, 4.998, 5.155], "angles_deg": [84.7, 86.9, 88.4]}, "gap_eV": {"r²SCAN+rVV10": 4.62, "r²SCAN": 4.6, "PBEsol": 4.1, "LDA": 4.13, "HSE06": 5.79}}, "best-oriented polar": {"search": "PET-MAD relaxed 4 starts, of which 0 kept this phase, and r²SCAN+rVV10 refined 1.", "not_found": "In r²SCAN+rVV10 it relaxed to a structure nearer to the tetragonal phase. It ended 0.33 Å rms from the pure tetragonal phase, with 0 atoms over 0.7 Å from its sites, and 38% of the way to the monoclinic phase. That end lies at -9.4 meV per formula unit from the monoclinic phase."}, "non-polar orthorhombic (Pbcn)": {"not_found": "It wasn't found without stress, so it wasn't tried as a film."}}, "r²SCAN+rVV10_structure_of_the_polar_start's_end": {"cell_A": [[10.431, 0.303, 0.305], [0.16, 10.047, 0.305], [0.16, 0.303, 10.087]], "fractional_positions": {"Si": "0.9938 0.9847 0.9991; 0.2488 0.5214 0.2682", "Hf": "0.0035 0.9969 0.4891; 0.0060 0.2320 0.7575; 0.9856 0.4951 0.4977; 0.9892 0.7452 0.2556; 0.2444 0.2701 0.5086; 0.2354 0.7478 0.5047; 0.5152 0.2459 0.2830; 0.4890 0.2430 0.7663; 0.5054 0.5135 0.0154; 0.5019 0.4856 0.5189; 0.4964 0.7414 0.2643; 0.7487 0.0027 0.7676; 0.7509 0.2413 0.0020; 0.7702 0.2366 0.5092; 0.7582 0.7487 0.0085", "Zr": "0.9907 0.2302 0.2331; 0.9866 0.4829 0.9995; 0.0129 0.7470 0.7634; 0.2604 0.0212 0.2716; 0.2610 0.0044 0.7735; 0.2613 0.2774 0.0386; 0.2528 0.4993 0.7763; 0.2498 0.7555 0.0155; 0.4867 0.0011 0.0131; 0.4885 0.9801 0.5131; 0.4864 0.7385 0.7467; 0.7370 0.9847 0.2705; 0.7465 0.4961 0.2642; 0.7490 0.5021 0.7595; 0.7645 0.7567 0.5315", "O": "0.1535 0.1333 0.1419; 0.1084 0.1498 0.3931; 0.1649 0.1340 0.6501; 0.0804 0.0783 0.8916; 0.0943 0.3732 0.1288; 0.1677 0.4223 0.3757; 0.0898 0.3691 0.6181; 0.1492 0.3494 0.8777; 0.1628 0.6347 0.1786; 0.0763 0.6594 0.4219; 0.1501 0.6273 0.6586; 0.1101 0.6113 0.9116; 0.0712 0.8700 0.0941; 0.1380 0.8888 0.3577; 0.0997 0.8699 0.6102; 0.1677 0.8408 0.8492; 0.4056 0.1558 0.1493; 0.3578 0.1200 0.4052; 0.4167 0.1056 0.6570; 0.3403 0.1312 0.9020; 0.3304 0.4284 0.1596; 0.4098 0.3568 0.4156; 0.3418 0.3616 0.6552; 0.4049 0.3775 0.9113; 0.4153 0.6700 0.1088; 0.3328 0.6151 0.3602; 0.3897 0.6221 0.6173; 0.3569 0.6247 0.8790; 0.3239 0.9071 0.1214; 0.3855 0.8629 0.3878; 0.3473 0.8679 0.6340; 0.4089 0.8773 0.8839; 0.6646 0.1467 0.1617; 0.6113 0.1108 0.4085; 0.6598 0.1498 0.6574; 0.5932 0.1497 0.9123; 0.5836 0.3994 0.1683; 0.6550 0.3638 0.4059; 0.5863 0.3972 0.6785; 0.6619 0.4048 0.9219; 0.6530 0.6370 0.1370; 0.5869 0.6012 0.3756; 0.6407 0.6309 0.6286; 0.6076 0.6475 0.8844; 0.5739 0.9064 0.1703; 0.6363 0.8548 0.4043; 0.6077 0.8860 0.6585; 0.6588 0.9040 0.9217; 0.9113 0.0895 0.0982; 0.8591 0.1187 0.3646; 0.9163 0.1251 0.6172; 0.8404 0.1437 0.8550; 0.8442 0.3542 0.1305; 0.9092 0.3692 0.3713; 0.8376 0.3796 0.6206; 0.9017 0.3759 0.8674; 0.9064 0.6064 0.1392; 0.8386 0.6231 0.3865; 0.8993 0.6216 0.6382; 0.8593 0.6329 0.8812; 0.8254 0.8428 0.1628; 0.8911 0.8737 0.3947; 0.8574 0.8732 0.6571; 0.9100 0.8893 0.9071"}}, "notes_on_the_results": {"doubts": ["The cell that is listed as the monoclinic phase is strongly distorted, and lies 43% of the way to the tetragonal phase.", "In LDA, the monoclinic phase distorted past our own limits for counting it as that phase. It ended 0.32 Å rms from the pure monoclinic phase, with 0 atoms over 0.7 Å from its sites, and 46% of the way to the tetragonal phase.", "The cell that is listed as tetragonal is so only on average. It has distorted with the cell's own period, and only 23% of the Hf and Zr that could have eight bonds keep them. An undistorted tetragonal phase would lie higher."]}, "run_times": ["one phase's search with PET-MAD, and its r²SCAN+rVV10 relaxations in our DFT code, 5 runs (96 atoms): 204 to 823 s each on 4 vCPUs (AMD EPYC).", "one phase's search with PET-MAD, and its r²SCAN+rVV10 relaxations in our DFT code, 5 runs (96 atoms): 282 to 672 s each on 8 vCPUs (AMD EPYC).", "tighter r²SCAN+rVV10 relaxations of the phases in our DFT code, 4 runs (96 atoms): 71 to 190 s each on 8 vCPUs (AMD EPYC, Intel Xeon).", "one phase's r²SCAN+rVV10 relaxations in our DFT code as a clamped film, with starts and steps from PET-MAD, 5 runs (96 atoms): 300 to 1,291 s each on 8 vCPUs (Intel Xeon).", "r²SCAN+rVV10 single points in our DFT code, with a search for lower electronic states and Bader charges (96 atoms): 1,961 s on 8 vCPUs (Intel Xeon).", "the phases, bands and saddle relaxed again in r²SCAN, in our DFT code, with steps from PET-MAD (96 atoms): 702 s on 8 vCPUs (Intel Xeon).", "tighter r²SCAN relaxations of the phases in our DFT code (96 atoms): 394 s on 8 vCPUs (Intel Xeon).", "r²SCAN single points in our DFT code, with a search for lower electronic states (96 atoms): 570 s on 8 vCPUs (Intel Xeon).", "the phases, bands and saddle relaxed again in PBEsol, in our DFT code, with steps from PET-MAD (96 atoms): 213 s on 8 vCPUs (Intel Xeon).", "tighter PBEsol relaxations of the phases in our DFT code (96 atoms): 273 s on 8 vCPUs (Intel Xeon).", "PBEsol single points in our DFT code, with a search for lower electronic states (96 atoms): 115 s on 8 vCPUs (Intel Xeon).", "the phases, bands and saddle relaxed again in LDA, in our DFT code, with steps from PET-MAD (96 atoms): 707 s on 8 vCPUs (Intel Xeon).", "tighter LDA relaxations of the phases in our DFT code (96 atoms): 88 s on 8 vCPUs (Intel Xeon).", "LDA single points in our DFT code, with a search for lower electronic states (96 atoms): 44 s on 8 vCPUs (Intel Xeon).", "HSE06 single points in our DFT code, with a search for lower electronic states (96 atoms): 830 s on 16 vCPUs (Intel Xeon)."]}